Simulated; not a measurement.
{"material": "amorphous SiO₂/largely crystalline HfO₂ with an oxide layer of 75% Nb and 25% La", "family": "dipole layers between amorphous silica and largely crystalline hafnia", "design": {"dopant": "Nb", "codopant": "La", "share": 25}, "added_cations_1e14_per_cm2": {"La": 1.81, "Nb": 5.44}, "method": "Learned potentials made this structure. NEP89 quenched the two films, and PET-MAD relaxed them, and then, with every mass set to 25 u, melted the middle of the stack at 5000 K, held it at 3200 K for 4.5 ps, cooled it to 1400 K in 9 ps and then to 100 K, and relaxed it. r²SCAN at 500 eV (PAW, Γ point, dipole correction) then relaxed it for up to 12 steps, towards 0.12 eV/Å. Atoms tagged 0 stayed where the potentials put them, and those tagged 2 moved as one body. The undoped stacks' and crystalline oxides' values were calculated beforehand in the DFT code, with the same PAW files. A threshold shift is the vacuum step of a blank, which is the same stack with a layer of HfO₂, less this stack's.", "check_against_measurements": "This method missed its check: for six elements, differences between mean shifts were 0.32 V off, where 0.25 was allowed and predicting no change gives 0.44. That supports a large change's direction, and not its size. The other quantities are unchecked. No measured shift was compared for Nb.", "limits": "There is no silicon channel, gate metal or fixed charge, and the layer was put at the interface by hand. The potentials have no explicit long-range electrostatics. PET-MAD's energies favour large dipoles more than r²SCAN's do, so it probably exaggerates differences between layers. The slab's free faces can set its gap. The melt's height is fixed by an assumed volume for each oxide, which the added thickness mostly repeats.", "note": "This is one small glass. Its step scatters from glass to glass by 0.6 to 1.2 V, depending on the layer, so only the mean of many is a prediction. A state's shares are as the DFT code divides it among the atoms, and another division would give other shares.", "zero_of_the_shifts": "The blank only adds HfO₂ to HfO₂, which should shift nothing, yet its vacuum step lies 0.26 ± 0.05 V from that of the stack with no layer, for an unknown cause. So the zero of these shifts is unsure by about that much, and those from the blank were mostly more negative than the measured ones. This layer's mean shift is negative from the blank and positive from the stack with no layer, so the calculation doesn't show which way it moves a threshold.", "threshold_shift_of_all_cells_V": {"mean": -0.256, "standard_error": 0.071, "cells": 127, "mean_from_the_stack_with_no_layer": 0.009}, "r2SCAN": {"vacuum_step_hafnia_less_silica_eV": -1.759, "slab_gap_eV": 3.449, "highest_filled_state_shares": {"O": 0.94, "Si": 0.03, "Hf": 0.0, "Nb": 0.01, "La": 0.01}, "lowest_empty_state_shares": {"O": 0.31, "Si": 0.0, "Hf": 0.03, "Nb": 0.66, "La": 0.0}, "threshold_shift_V": -0.169, "largest_force_left_eV_per_angstrom": 0.447, "dopants": {"La": {"effective_coordination_number": 5.18, "oxygen_bond_angstrom": 2.38, "share_of_its_oxygens_on_Si": 0.25, "share_of_its_oxygens_on_Hf": 0.5}, "Nb": {"effective_coordination_number": 4.11, "oxygen_bond_angstrom": 1.879, "share_of_its_oxygens_on_Si": 0.09, "share_of_its_oxygens_on_Hf": 0.61}}, "Si_O_Si_bridges": 46, "oxygens_on_one_Si": 4, "O_O_bonds": 0}, "structure_from_the_learned_potentials": {"cell_angstrom": [10.5, 10.5, 30.0], "elements": "O O O O Si O O Si Si Si O O Si O O O O Si Si O O O O O Si Si O Si O O O O O Si Si Si O Si Si Si Si O O O O O O Si O O O O O O O O O O Si Si Si O O Si O O Si O O O Si O O O O O Hf O O Hf O O O O Hf O O O O O O O Hf O Hf O Hf O O Hf O O Hf Hf Hf Hf O Hf Hf O O Hf O O Hf O O O O O O Hf Hf O Hf O O O O O Hf Hf Hf O O Hf O Hf O O Hf O O O Nb O O O Nb O Nb O O O O La Nb O O Nb O O O O O O O O La Nb", "tags": "10110100000110001001000101100101011111111000110110010101111011101001000121111222212212211111221112221112111221121212212121112112121222221221122211111111111111111111111111", "positions_angstrom": [[2.473, 6.758, 10.31], [8.428, 9.501, 7.514], [1.219, 2.665, 9.697], [1.038, 6.239, 13.0], [6.46, 1.243, 6.038], [7.089, 6.578, 11.811], [7.334, 5.438, 5.755], [0.918, 10.482, 6.552], [5.293, 10.36, 8.282], [8.407, 6.592, 6.213], [3.147, 2.494, 6.121], [9.064, 5.164, 12.809], [6.486, 7.915, 11.088], [2.041, 4.934, 6.091], [6.105, 4.55, 8.004], [6.341, 0.931, 7.63], [5.218, 10.43, 9.872], [0.314, 2.493, 8.365], [7.405, 8.448, 8.21], [1.81, 10.105, 10.153], [0.814, 1.424, 7.274], [8.409, 8.034, 5.383], [5.873, 8.886, 7.821], [4.607, 5.135, 10.242], [0.693, 5.272, 6.959], [5.199, 10.401, 11.501], [5.59, 1.414, 12.024], [3.574, 0.929, 6.166], [9.287, 2.164, 8.758], [5.397, 2.79, 9.795], [3.861, 0.274, 7.642], [3.719, 9.982, 11.954], [2.281, 0.068, 5.654], [0.551, 9.503, 9.348], [2.586, 6.4, 13.617], [0.092, 5.216, 12.16], [6.556, 5.014, 13.888], [0.98, 6.621, 9.72], [9.085, 1.269, 10.1], [7.41, 5.14, 12.513], [2.178, 10.428, 11.723], [7.872, 6.982, 7.705], [10.147, 10.115, 5.603], [5.003, 0.852, 5.368], [6.297, 9.275, 11.986], [0.207, 8.014, 9.824], [0.218, 3.897, 7.624], [6.399, 2.416, 11.015], [2.092, 1.552, 11.877], [9.927, 5.966, 6.188], [1.153, 6.205, 8.186], [4.955, 7.59, 10.654], [7.592, 0.254, 5.377], [1.109, 9.759, 12.698], [3.555, 4.084, 8.132], [7.546, 1.4, 10.48], [3.688, 6.034, 12.488], [7.037, 3.79, 11.646], [0.921, 2.467, 11.298], [6.264, 4.364, 6.373], [3.908, 6.4, 10.928], [9.704, 10.328, 9.732], [0.04, 5.62, 10.592], [4.898, 4.13, 9.045], [9.924, 1.831, 11.377], [6.743, 2.852, 5.923], [3.355, 4.049, 6.506], [0.867, 3.802, 12.199], [0.94, 9.397, 7.756], [4.732, 4.597, 5.817], [8.635, 9.6, 5.905], [7.425, 8.323, 9.83], [4.582, 9.567, 22.817], [3.126, 2.321, 18.992], [2.638, 7.418, 16.966], [5.687, 2.549, 18.884], [8.354, 1.496, 15.469], [7.351, 0.821, 24.577], [2.053, 9.566, 22.611], [0.811, 2.568, 24.199], [7.351, 7.823, 24.588], [5.866, 9.886, 18.831], [7.35, 4.316, 24.583], [4.908, 4.322, 24.625], [7.053, 2.685, 20.471], [4.907, 7.816, 24.628], [4.586, 2.57, 22.812], [8.514, 7.842, 20.96], [5.991, 0.891, 20.86], [8.544, 6.084, 19.038], [3.229, 4.211, 20.852], [1.32, 0.384, 16.156], [6.056, 2.568, 24.205], [9.829, 9.567, 22.82], [4.298, 4.191, 18.947], [2.759, 4.372, 17.498], [9.637, 0.791, 19.271], [4.909, 0.82, 24.628], [7.302, 6.076, 22.628], [6.054, 9.567, 24.209], [0.715, 7.86, 20.541], [3.139, 7.907, 20.998], [9.725, 4.408, 19.251], [0.806, 6.068, 24.201], [1.816, 2.492, 20.545], [1.89, 9.554, 20.54], [8.45, 0.702, 20.913], [3.468, 7.818, 23.096], [6.05, 6.069, 24.209], [0.728, 1.985, 18.548], [9.953, 4.012, 17.287], [8.715, 7.82, 23.11], [3.929, 0.881, 17.103], [7.3, 9.569, 22.624], [7.172, 6.132, 20.581], [4.585, 6.07, 22.809], [10.163, 4.322, 24.63], [3.107, 9.881, 18.868], [2.104, 7.821, 24.575], [5.966, 4.546, 20.282], [9.831, 6.071, 22.816], [2.084, 6.153, 20.433], [7.057, 9.54, 20.472], [3.249, 0.779, 20.997], [3.471, 4.319, 23.093], [3.649, 6.118, 19.221], [9.477, 2.965, 14.68], [2.058, 2.57, 22.611], [6.748, 8.44, 16.678], [2.104, 4.315, 24.568], [4.636, 0.862, 19.368], [3.473, 0.818, 23.094], [8.719, 4.32, 23.108], [10.164, 0.819, 24.628], [9.833, 2.572, 22.816], [0.809, 9.566, 24.201], [0.691, 6.081, 18.726], [8.721, 0.819, 23.105], [2.104, 0.816, 24.565], [8.447, 4.371, 20.998], [9.821, 7.695, 19.14], [2.055, 6.074, 22.615], [10.162, 7.816, 24.632], [7.306, 2.574, 22.622], [9.409, 4.609, 15.669], [9.703, 8.065, 17.071], [4.834, 3.363, 15.391], [7.962, 5.723, 15.91], [6.259, 4.592, 15.792], [3.596, 0.888, 14.282], [4.714, 1.461, 15.44], [0.655, 9.878, 18.69], [2.696, 7.879, 14.17], [6.048, 7.704, 20.161], [0.644, 0.809, 20.797], [4.753, 7.91, 18.098], [1.99, 5.771, 16.608], [8.654, 2.637, 19.221], [2.798, 5.403, 14.908], [8.329, 9.275, 16.807], [0.299, 5.891, 15.596], [8.537, 9.41, 18.958], [0.722, 4.208, 20.52], [8.662, 0.763, 17.297], [6.507, 0.931, 15.071], [5.441, 5.308, 17.335], [8.903, 10.004, 15.12], [7.436, 3.242, 16.247], [0.897, 8.996, 14.71], [1.96, 0.702, 17.772]]}, "structure_after_r2SCAN": {"cell_angstrom": [10.5, 10.5, 30.0], "elements": "O O O O Si O O Si Si Si O O Si O O O O Si Si O O O O O Si Si O Si O O O O O Si Si Si O Si Si Si Si O O O O O O Si O O O O O O O O O O Si Si Si O O Si O O Si O O O Si O O O O O Hf O O Hf O O O O Hf O O O O O O O Hf O Hf O Hf O O Hf O O Hf Hf Hf Hf O Hf Hf O O Hf O O Hf O O O O O O Hf Hf O Hf O O O O O Hf Hf Hf O O Hf O Hf O O Hf O O O Nb O O O Nb O Nb O O O O La Nb O O Nb O O O O O O O O La Nb", "tags": "10110100000110001001000101100101011111111000110110010101111011101001000121111222212212211111221112221112111221121212212121112112121222221221122211111111111111111111111111", "positions_angstrom": [[2.494, 6.829, 10.294], [8.428, 9.501, 7.514], [1.226, 2.621, 9.701], [1.091, 6.132, 13.049], [6.46, 1.243, 6.038], [7.122, 6.564, 11.827], [7.334, 5.438, 5.755], [0.918, 10.482, 6.552], [5.293, 10.36, 8.282], [8.407, 6.592, 6.213], [3.147, 2.494, 6.121], [9.115, 5.104, 12.752], [6.522, 7.9, 11.086], [2.041, 4.934, 6.091], [6.105, 4.55, 8.004], [6.341, 0.931, 7.63], [5.22, 10.418, 9.874], [0.314, 2.493, 8.365], [7.405, 8.448, 8.21], [1.833, 10.049, 10.144], [0.814, 1.424, 7.274], [8.409, 8.034, 5.383], [5.873, 8.886, 7.821], [4.589, 5.141, 10.228], [0.693, 5.272, 6.959], [5.209, 10.373, 11.5], [5.598, 1.386, 12.018], [3.574, 0.929, 6.166], [9.287, 2.164, 8.758], [5.388, 2.796, 9.81], [3.861, 0.274, 7.642], [3.737, 9.928, 11.968], [2.281, 0.068, 5.654], [0.554, 9.484, 9.345], [2.682, 6.292, 13.644], [0.147, 5.139, 12.149], [6.683, 5.011, 13.949], [1.004, 6.628, 9.715], [9.082, 1.26, 10.088], [7.453, 5.118, 12.526], [2.189, 10.341, 11.721], [7.872, 6.982, 7.705], [10.147, 10.115, 5.603], [5.003, 0.852, 5.368], [6.317, 9.253, 11.991], [0.187, 7.997, 9.823], [0.218, 3.897, 7.624], [6.394, 2.406, 11.02], [2.07, 1.456, 11.899], [9.927, 5.966, 6.188], [1.153, 6.205, 8.186], [5.003, 7.588, 10.61], [7.592, 0.254, 5.377], [1.12, 9.613, 12.652], [3.555, 4.084, 8.132], [7.546, 1.4, 10.474], [3.74, 6.079, 12.453], [7.031, 3.773, 11.674], [0.934, 2.396, 11.298], [6.264, 4.364, 6.373], [3.927, 6.432, 10.891], [9.717, 10.323, 9.729], [0.126, 5.591, 10.602], [4.898, 4.13, 9.045], [9.919, 1.811, 11.371], [6.743, 2.852, 5.923], [3.355, 4.049, 6.506], [0.92, 3.734, 12.2], [0.94, 9.397, 7.756], [4.732, 4.597, 5.817], [8.635, 9.6, 5.905], [7.457, 8.324, 9.832], [4.943, 9.39, 22.882], [3.569, 2.3, 19.175], [2.982, 7.169, 17.056], [6.091, 2.334, 18.913], [8.511, 1.27, 15.522], [7.712, 0.644, 24.642], [2.414, 9.388, 22.676], [1.172, 2.39, 24.264], [7.712, 7.646, 24.654], [6.17, 9.732, 18.885], [7.711, 4.139, 24.648], [5.268, 4.144, 24.691], [7.428, 2.472, 20.511], [5.268, 7.638, 24.693], [4.947, 2.392, 22.877], [8.866, 7.673, 21.031], [6.301, 0.722, 20.92], [8.855, 5.934, 19.092], [3.588, 4.095, 20.998], [1.45, -0.518, 16.064], [6.417, 2.391, 24.271], [10.19, 9.39, 22.885], [4.685, 4.032, 19.034], [3.152, 4.231, 17.512], [9.96, 0.566, 19.258], [5.27, 0.643, 24.693], [7.663, 5.899, 22.693], [6.415, 9.39, 24.274], [1.046, 7.616, 20.704], [3.496, 7.73, 21.058], [10.05, 4.287, 19.322], [1.166, 5.891, 24.267], [2.23, 2.295, 20.627], [2.216, 9.318, 20.611], [8.794, 0.506, 20.945], [3.829, 7.64, 23.162], [6.411, 5.891, 24.274], [1.148, 1.441, 18.219], [10.294, 3.73, 17.412], [9.076, 7.642, 23.175], [4.022, 0.681, 17.09], [7.661, 9.392, 22.689], [7.524, 5.963, 20.646], [4.946, 5.892, 22.874], [10.524, 4.144, 24.695], [3.412, 9.619, 18.932], [2.465, 7.644, 24.64], [6.348, 4.347, 20.342], [10.192, 5.894, 22.881], [2.426, 5.946, 20.514], [7.359, 9.372, 20.54], [3.584, 0.563, 21.059], [3.832, 4.142, 23.159], [3.991, 5.919, 19.323], [9.774, 2.651, 14.762], [2.418, 2.393, 22.676], [6.955, 8.145, 16.755], [2.465, 4.137, 24.633], [4.926, 0.709, 19.41], [3.834, 0.641, 23.159], [9.08, 4.143, 23.174], [10.525, 0.642, 24.694], [10.194, 2.394, 22.881], [1.17, 9.388, 24.266], [1.002, 5.916, 18.818], [9.082, 0.642, 23.171], [2.465, 0.638, 24.63], [8.812, 4.201, 21.063], [10.193, 7.559, 19.223], [2.416, 5.897, 22.68], [10.523, 7.639, 24.698], [7.667, 2.396, 22.687], [9.69, 4.263, 15.788], [9.88, 7.838, 17.096], [5.143, 3.29, 15.575], [8.319, 5.524, 15.885], [6.58, 4.531, 15.857], [3.768, 1.039, 14.243], [4.864, 1.418, 15.485], [0.885, 9.4, 18.827], [2.63, 7.735, 14.293], [6.393, 7.534, 20.251], [0.993, 0.666, 20.709], [5.046, 7.717, 18.207], [2.334, 5.562, 16.594], [9.075, 2.436, 19.307], [3.046, 5.232, 14.84], [8.501, 9.034, 16.91], [0.57, 5.551, 15.672], [8.8, 9.223, 19.013], [1.098, 3.956, 20.492], [8.891, 0.556, 17.336], [6.628, 0.811, 15.128], [5.843, 5.204, 17.446], [8.949, 9.752, 15.171], [7.76, 3.105, 16.262], [0.547, 8.462, 14.421], [2.162, 0.042, 17.566]]}, "run_times": ["melt and quench of 2 cells with the learned potential PET-MAD, 64 runs (170 atoms): 2,543 to 5,488 s each on 4 vCPUs (AMD EPYC, Intel Xeon).", "r²SCAN relaxation, 128 runs (170 atoms): 110 to 845 s each on 16 vCPUs (AMD EPYC, Intel Xeon).", "HSE06 single point, 4 runs (170 atoms): 463 to 545 s each on 16 vCPUs (AMD EPYC)."]}